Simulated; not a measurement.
{"formula": "AgCuGa2Se4", "space_group": "I-4", "property": "dielectric response", "method": {"name": "r²SCAN perturbation theory, at 0 K", "program": "dft"}, "notes": ["In our tests on crystals that have gaps under 1.5 eV and no Pb or Bi, the electronic permittivity was up to 40% off.", "Our six compounds of Cu had electronic permittivities 15 to 38% too high.", "The indices and the reflectance, at normal incidence, hold well below the gap and above the vibrations, and the polarisability is by Clausius and Mossotti's relation. A single permittivity is a mean over directions, and the single index and the reflectance follow from the mean electronic permittivity. The principal indices are listed lowest first, and the birefringence is their spread.", "Tensors have x along a and y in the plane of a and b, and a Born tensor is that of the atom at its site's listed position, with a row for each direction of the field. An element's sites are numbered in the structure's order.", "The listed frequencies are harmonic, at Γ and transverse, with each degenerate set given once. Stability away from Γ wasn't calculated.", "The static permittivity is for a cell that keeps its shape, so it leaves out any part from a piezoelectric strain.", "The remaining notes are on the crystal's structure and ground state.", "r²SCAN puts Cu's and Ag's filled d levels too high, so such a compound's gap is typically 0.6 to 1.1 eV too narrow, and can close."], "caution": "Some of these results are doubtful; see the notes after them.", "structure": {"cell": {"a": 5.785, "c": 11.144}, "sites": [["Ag", "2a", 0, 0, 0], ["Cu", "2c", 0, 0.5, 0.25], ["Ga", "2b", 0, 0, 0.5], ["Ga", "2d", 0, 0.5, 0.75], ["Se", "8g", 0.2352, 0.2361, 0.3682]], "relaxed_in": "r²SCAN", "starting_structure": "a calculated one from the Materials Project"}, "values": {"static_permittivity": 11.5, "electronic_permittivity": 8.94, "ionic_permittivity": 2.61, "refractive_index": 2.99, "principal_refractive_indices": [2.988, 2.988, 2.993], "birefringence": 0.006, "reflectance_below_the_gap": 0.249, "electronic_polarisability_Å3_per_formula_unit": 32.3, "static_permittivity_tensor": [[11.4, 0, 0], [0, 11.4, 0], [0, 0, 11.9]], "electronic_permittivity_tensor": [[8.93, 0, 0], [0, 8.93, 0], [0, 0, 8.96]], "born_charges_e": [{"site": "Ag", "mean": 1.11, "tensor": [[1.14, 0.07, 0], [-0.07, 1.14, 0], [0, 0, 1.06]]}, {"site": "Cu", "mean": 1.0, "tensor": [[1.04, -0.2, 0], [0.2, 1.04, 0], [0, 0, 0.92]]}, {"site": "Ga1", "mean": 2.7, "tensor": [[2.47, 0.3, 0], [-0.3, 2.47, 0], [0, 0, 3.15]]}, {"site": "Ga2", "mean": 2.72, "tensor": [[2.77, -0.3, 0], [0.3, 2.77, 0], [0, 0, 2.61]]}, {"site": "Se", "mean": -1.88, "tensor": [[-2.13, 0.06, 0.79], [0, -1.59, -0.06], [0.7, -0.04, -1.93]]}], "infrared_active_frequencies_cm-1": [42, 63, 80, 90, 139, 163, 170, 174, 227, 232, 238, 248], "permittivity_that_each_adds": [0.04, 0.01, 0.01, 0.03, 0.18, 0.05, 0.37, 0.24, 0.27, 0.81, 0.35, 0.26], "other_optical_frequencies_cm-1": [169, 176, 200], "highest_polar_longitudinal_frequency_cm-1": 264}, "ground_state": {"method": "r²SCAN", "program": "dft", "energy_above_hull_meV_per_atom": 11, "magnetic_order": "none"}, "notes_on_the_results": {"notes": ["The k-mesh may be coarse for the vibrations. It wasn't refined further, since a small error in their forces would change the static permittivity by under 4%.", "The least direct gap is only 0.58 eV in r²SCAN, whose gaps are usually too narrow, so the electronic permittivity and the figures that follow from it may be too large. In our tests r²SCAN's ε∞ was 7% above measurement in GaAs, but 29% in Cu₂O, whose band edge has d states.", "Of the 2.61 that the ions add to the mean permittivity, 0.81 comes from the vibration at 232 cm⁻¹ (kinetic energy 51% Ga and 49% Se), 0.37 from that at 170 cm⁻¹ (62% Se and 24% Cu) and 0.35 from that at 238 cm⁻¹ (56% Ga and 44% Se). The lowest vibration that adds 0.1 or more is at 139 cm⁻¹ (28% Se, 27% Cu, 25% Ag and 20% Ga), and adds 0.18. The polar vibrations' mean frequency, weighted by what each adds and taken over inverse squares, is 201 cm⁻¹. That leaves out those under 139 cm⁻¹, which together add only 0.08.", "The lowest optical vibration's kinetic energy is 42% Ag, 32% Se and 20% Cu, and the highest one's 51% Ga and 49% Se."], "on_the_method": {"known_error": "In our tests against measurements, in r²SCAN, electronic permittivities over 5, in transition metals' compounds, were typically 16% too high (12 crystals), and static ones under 20 in those compounds were 13% off (10, mostly measured at room temperature)."}}, "run_times": {"this_property": ["r²SCAN DFPT Γ-point phonons, permittivity and Born charges with their ground state (8 atoms, 200 k-points, further k-points of its own for the field's response): 2.5 min on 16 vCPUs (AMD EPYC)."]}}